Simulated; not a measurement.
{"formula": "ScTaGe", "space_group": "P4/nmm", "property": "orbital make-up of the electronic states", "method": {"name": "r²SCAN, with Löwdin's projections of the states", "program": "our DFT code", "known_error": "In our tests on 61 crystals, our DFT code and VASP agreed within 0.05 eV on a centre and 1 point on a share nine times in ten, but another choice of orbitals often changes a share by 10 to 60% of itself, and typically moves a centre by 0.1 eV, or by 0.3 for an early metal's d and 0.7 for a metal's p."}, "notes": ["Our DFT code projects the states on free atoms' orbitals, made orthogonal by Löwdin's method, and our own script averages over energy, so counts and shares are approximate.", "A shell's centre is the mean energy of the middle 80% of its filled states, over all its element's atoms, and its marks are the means around their 10% and 90% points. Its count includes its share of the bonds, so a formally empty shell has one too.", "Energies are from the Fermi level, and states are counted down to −17 eV. A shell may have gaps between its marks, so its centre is a mean and needn't be a level. Weight in a distant band can pull a mark far out, and the centre too.", "Densities of states are of both spins, and are converged to about 5%, except beside narrow peaks and in dips. Those at the Fermi level are averaged over about 0.1 eV, so beside a steep edge they take in its tail.", "The rest of the states lies in shells that aren't named, such as most elements' outer s, or in no orbital, as between the atoms. Most metals' empty p shells aren't projected on, so their neighbours' counts and shares take in part of that weight.", "The d shell of Sc is wide enough to take in part of the neighbours' states, so its weight in the filled states and at the Fermi level can be too high.", "These states are calculated without spin–orbit coupling, which would split Ta 5d.", "The remaining notes are on the crystal's structure and ground state.", "r²SCAN can give a metal moments that are too large, or that the real one lacks, and can choose the wrong order."], "structure": {"origin_choice": 2, "cell": {"a": 3.913, "c": 7.422}, "sites": [["Sc", "2c", 0.25, 0.25, 0.3514], ["Ta", "2a", 0.75, 0.25, 0], ["Ge", "2c", 0.25, 0.25, 0.7367]], "relaxed_in": "r²SCAN", "starting_structure": "a calculated one from the Open Quantum Materials Database"}, "values": {"filled_shells": {"Sc 3d": {"electrons_per_atom": 1.8, "centre_eV": -1.81, "lower_mark_eV": -5.6, "upper_mark_eV": -0.2}, "Ta 5d": {"electrons_per_atom": 4.1, "centre_eV": -2.25, "lower_mark_eV": -5.4, "upper_mark_eV": -0.7}, "Ge 4s": {"electrons_per_atom": 1.4, "centre_eV": -9.15, "lower_mark_eV": -10.0, "upper_mark_eV": -6.1}, "Ge 4p": {"electrons_per_atom": 3.3, "centre_eV": -2.97, "lower_mark_eV": -4.9, "upper_mark_eV": -1.2}}, "states_at_the_fermi_level_per_eV_per_atom": 0.45, "mean_states_per_eV_per_atom_in_ranges_from_the_fermi_level": {"−1.5 to 0 eV": 0.63, "−0.3 to 0 eV": 0.48, "0 to 0.3 eV": 0.52, "0 to 1.5 eV": 0.6}, "shares_at_the_fermi_level_percent": {"Sc 3d": 52, "Ta 5d": 36, "Ge 4p": 5, "the rest": 7}, "states_at_the_fermi_level_per_eV_per_atom_of_its_element": {"Sc 3d": 0.69, "Ta 5d": 0.48, "Ge 4s": 0.006, "Ge 4p": 0.07}}, "ground_state": {"method": "r²SCAN", "program": "our DFT code", "energy_above_hull_meV_per_atom": 0, "magnetic_order": "ferromagnetic"}, "notes_on_the_results": {"notes": ["Within 1.5 eV of the Fermi level the density of states, per eV and atom and averaged over about 0.1 eV, is highest (1.28) at the lower end of that range. Within 1.5 eV of the Fermi level it is lowest (0.36) at −0.65 eV."]}, "run_times": {"this_property": ["Our DFT code, r²SCAN single point with density of states (6 atoms, 405 k-points, 2,601-point k-mesh for the density of states, spin-polarised): 23 s on 16 vCPUs (AMD EPYC)."]}}